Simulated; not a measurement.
{"kind": "a ferroelectric domain wall in a random alloy", "material": "Al₀.₈₇₀Sc₀.₁₃₀N", "phase": "wurtzite (P6₃mc), whose non-polar parent has flat hexagonal layers. That phase is assumed, and needn't be the stable one, nor switch in practice", "condition": "on its own relaxed lattice", "wall": "180° wall on (10-10), the zigzag inversion boundary IDB*", "method": "Plane-wave PAW DFT at 0 K, with no applied field and no zero-point energy, in the DFT code, whose builds are named with the runs below. The main method is r²SCAN+rVV10, on whose forces the structures were relaxed. The periodic cell has 216 sites and two walls, and is 25 Å long. It holds one random arrangement (number 3), with the guests spread evenly over the planes, and its lattice is the single domain's, relaxed in the host's shape. The wall's energy is the mean of four walls, from two cells in which the domains have changed places, so that the alloy's local preference for either domain cancels. One wall was then put at four places, 2.7 Å apart, which climbing elastic bands join, with the wall held flat, so that all the rows of atoms in one plane reverse together. A wall that moves row by row meets lower barriers. The learned potential PET-MAD proposed starts and steps. It relaxed 6 shaken copies of each single domain, 11 of each place of the wall and several starting paths for each band, and DFT tried the lowest. A copy of a single domain in which a row had reversed wasn't counted, though in a rich alloy one can be lower. The values in r²SCAN, PBEsol, LDA and HSE06 are single points on the main method's structures, stretched as each one's lattice of the pure host is, which tend to agree better than separate relaxations would. In a rich alloy the pure host's stretch leaves the other methods under stress. The DFT code's energies are on a shifted 2×2×1 k-mesh, at a cutoff of 540 eV (510 in HSE06). Its search for lower electronic states was on for each of those points, which were closed shells, without spin.", "numerical_checks": "One arrangement in a small cell is only a sample. Along one series of AlScN the wall's energy strayed from a smooth trend by up to about 20%. Barriers hold only for the cell that is named, since in AlN eight lone defects' effects on one changed by 100% of their mean size, on average, in a cell of twice the area.", "series": ["The 180° wall on (10-10), the zigzag inversion boundary IDB*, in AlN alloyed with Sc, in arrangement 3, changing the share of its Al that is replaced", "The 180° wall on (10-10), the zigzag inversion boundary IDB*, in AlN with about 12% of its Al replaced, in arrangement 3, changing the guests"], "lab_check": "No measured barrier or binding energy was found, nor any directly measured wall energy, so those are unchecked. The main method met five of six marks on walls' structure and gap, which were set beforehand. At GaN's (10-10) wall one domain's Ga layers lie 7.5 pm along c from the other's N layers, against a measured 8 ± 1 (7% less), and the wall expands by 4.7 pm, against 0 ± 4, which is the miss (1.7% of the planes' spacing; Labat et al., doi:10.1021/acsnano.5b03857). That plane is lower than (11-20), as is seen. The gap there is unchanged within 0.4%, where luminescence suggests a fall of 0.55% (arXiv:1607.04036). That met its mark only barely, so small changes of a gap shouldn't be trusted. In GaN with 31% Sc, the steps between facing columns are 2% larger for the metals, and 15% smaller for N, than those imaged in a film that its authors modelled at that share (arXiv:2312.08645).", "wall_energy_mJ_per_m2": {"r²SCAN+rVV10": 221, "r²SCAN": 211, "PBEsol": 213, "LDA": 224, "HSE06": 211}, "mean_barrier_of_the_three_steps_in_both_directions_mJ_per_m2": {"r²SCAN+rVV10": 516, "r²SCAN": 515, "PBEsol": 465, "LDA": 489, "HSE06": 509}, "agreement": "The methods agree on the sign of the wall's energy, and span 6% of the largest value. The methods agree on the sign of the mean barrier to one step of the wall, and span 10% of the largest value.", "frame": "The wall lies in the xy plane, with the domain A above it and B below, and a step moves it upwards, so that B grows. From the non-polar parent, A's cations are shifted against its anions towards +x, and B's towards −x, and at a 90° wall both towards +z as well. A row is a line of atoms along x.", "steps": [{"band": 1, "cations_in_the_rows_that_reverse": {"Al": 10, "Sc": 2}, "barrier_upwards_and_downwards_eV": {"r²SCAN+rVV10": [2.939, 3.209], "r²SCAN": [2.95, 3.206], "PBEsol": [2.643, 2.884], "LDA": [2.736, 2.989], "HSE06": [2.887, 3.146]}}, {"band": 2, "cations_in_the_rows_that_reverse": {"Al": 11, "Sc": 1}, "barrier_upwards_and_downwards_eV": {"r²SCAN+rVV10": [3.264, 2.983], "r²SCAN": [3.255, 2.992], "PBEsol": [2.967, 2.707], "LDA": [3.083, 2.805], "HSE06": [3.209, 2.946]}}, {"band": 3, "cations_in_the_rows_that_reverse": {"Al": 10, "Sc": 2}, "barrier_upwards_and_downwards_eV": {"r²SCAN+rVV10": [2.81, 3.1], "r²SCAN": [2.83, 3.107], "PBEsol": [2.558, 2.821], "LDA": [2.642, 2.923], "HSE06": [2.786, 3.064]}}], "in_r²SCAN+rVV10": {"lattice_Å": {"a": 3.163, "c": 4.993}, "shift_between_the_domains_as_a_share_of_the_pure_host's": 0.97, "wall's_area_in_the_cell_Å2": 94.8, "pure_host's_wall_energy_mJ_per_m2": 257, "bonds_and_charges": {"about": "An ion's neighbours are the counter-ions within 1.27 times the mean of its three shortest bonds.", "in_a_single_domain": {"Al": {"ions_by_number_of_neighbours": {"4": 94}, "shortest_mean_longest_bond_Å": [1.851, 1.898, 1.974], "least_and_most_Bader_charge": [2.49, 2.5]}, "N": {"least_and_most_Bader_charge": [-2.5, -2.17]}, "Sc": {"ions_by_number_of_neighbours": {"4": 14}, "shortest_mean_longest_bond_Å": [2.025, 2.056, 2.09], "least_and_most_Bader_charge": [1.87, 1.9]}}, "within_2.9_Å_of_the_walls": {"Al": {"ions_by_number_of_neighbours": {"4": 42}, "shortest_mean_longest_bond_Å": [1.831, 1.893, 2.003], "least_and_most_Bader_charge": [2.49, 2.51]}, "N": {"least_and_most_Bader_charge": [-2.51, -2.18]}, "Sc": {"ions_by_number_of_neighbours": {"4": 6}, "shortest_mean_longest_bond_Å": [2.018, 2.058, 2.129], "least_and_most_Bader_charge": [1.88, 1.91]}}}}, "gap_on_the_k-mesh,_which_misses_Γ,_in_a_single_domain_and_with_the_walls_eV": {"r²SCAN+rVV10": [4.58, 4.41], "HSE06": [5.52, 5.36]}, "structure_in_r²SCAN+rVV10": {"about": "The atoms within 2.9 Å of the plane where the domains were joined, in Å.", "cell": [[9.987, 0.0, 0.0], [0.0, 9.49, 0.0], [-0.101, 1.575, 24.697]], "atoms": ["Al -0.314 6.260 -1.843", "N 2.729 6.324 -1.819", "Al -0.313 0.048 -1.912", "N 2.801 -0.177 -1.949", "Al -0.378 3.187 -1.842", "N 2.865 3.338 -1.782", "Al 4.643 6.333 -1.814", "N 7.804 6.160 -1.893", "Al 4.686 -0.074 -1.866", "N 7.786 0.163 -1.908", "Al 4.713 3.224 -1.844", "N 7.694 3.171 -1.842", "Al 2.128 7.885 -0.976", "N 0.125 7.915 -0.958", "Sc 2.391 1.564 -0.945", "N 0.278 1.606 -1.105", "Al 2.171 4.784 -0.899", "N 0.247 4.725 -0.917", "Sc 7.354 7.903 -0.920", "N 5.225 7.891 -0.921", "Al 7.125 1.618 -0.987", "N 5.150 1.569 -0.959", "Al 7.146 4.720 -0.950", "N 5.242 4.774 -0.946", "Al 0.290 7.891 0.975", "N 2.213 7.933 0.918", "Sc 0.135 1.589 0.939", "N 2.236 1.571 1.076", "Al 0.311 4.775 0.986", "N 2.241 4.759 1.002", "Al 5.294 7.907 0.976", "N 7.193 7.899 1.137", "Al 5.303 1.578 0.956", "N 7.290 1.594 0.908", "Al 5.292 4.760 0.949", "N 7.212 4.754 0.937", "Al 2.801 9.482 1.865", "N -0.339 9.356 1.943", "Al 2.817 3.155 1.852", "N -0.351 3.313 1.917", "Al 2.808 6.368 1.807", "N -0.289 6.332 1.836", "Al 7.767 9.503 1.878", "N 4.703 9.498 1.826", "Al 7.767 3.210 1.837", "N 4.734 3.164 1.828", "Al 7.804 6.284 1.854", "N 4.698 6.329 1.829"]}, "run_times": ["r²SCAN+rVV10 relaxation of the unit cell, with starts or steps proposed by the learned potential PET-MAD, and its Berry phases (4 atoms): 26 s on 8 vCPUs (AMD EPYC).", "r²SCAN+rVV10 relaxations and elastic bands of a clean wall in the DFT code, with starts or steps proposed by the learned potential PET-MAD (36 atoms): 259 s on 8 vCPUs (AMD EPYC).", "r²SCAN+rVV10 single points, with a search for lower electronic states (36 atoms): 39 s on 8 vCPUs (AMD EPYC).", "r²SCAN+rVV10 relaxations of the alloy's two single domains, in the DFT code, with starts or steps proposed by the learned potential PET-MAD (216 atoms): 437 s on 16 vCPUs (AMD EPYC).", "r²SCAN+rVV10 relaxations of the alloy with the wall at one place, in the DFT code, with starts or steps proposed by the learned potential PET-MAD, 5 runs (216 atoms): 176 to 312 s each on 16 vCPUs (AMD EPYC).", "r²SCAN+rVV10 elastic bands of one step of the wall, in the DFT code, with starts or steps proposed by the learned potential PET-MAD, 3 runs (216 atoms): 1,005 to 1,722 s each on 16 vCPUs (AMD EPYC).", "r²SCAN+rVV10 single points, with a search for lower electronic states (216 atoms): 1,060 s on 16 vCPUs (AMD EPYC).", "r²SCAN relaxation of the unit cell, with starts or steps proposed by the learned potential PET-MAD, and its Berry phases (4 atoms): 22 s on 8 vCPUs (AMD EPYC).", "r²SCAN single points, with a search for lower electronic states (216 atoms): 947 s on 16 vCPUs (AMD EPYC).", "PBEsol relaxation of the unit cell, with starts or steps proposed by the learned potential PET-MAD, and its Berry phases (4 atoms): 20 s on 8 vCPUs (AMD EPYC).", "PBEsol single points, with a search for lower electronic states (216 atoms): 201 s on 16 vCPUs (AMD EPYC).", "LDA relaxation of the unit cell, with starts or steps proposed by the learned potential PET-MAD, and its Berry phases (4 atoms): 17 s on 8 vCPUs (AMD EPYC).", "LDA single points, with a search for lower electronic states (216 atoms): 561 s on 16 vCPUs (Intel Xeon).", "HSE06 relaxation of the unit cell, with starts or steps proposed by the learned potential PET-MAD (4 atoms): 19 s on 8 vCPUs (AMD EPYC).", "HSE06 single points, with a search for lower electronic states (216 atoms): 129 s on one H200."]}